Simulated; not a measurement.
{"formula": "Zn(BF4)2", "space_group": "C2/c", "property": "surface energy and band edges", "of": {"face": "(0 1 0)", "termination": "2 F, with 2 B (out of B2F4) at 1.18 Å, 4 F (out of B2F4) at 1.36 Å, 2 F at 2.30 Å and Zn at 2.63 Å beneath it as cut"}, "method": {"name": "r²SCAN+rVV10 on a slab, with HSE06 for the band edges that are marked so", "program": "dft", "known_error": "In our tests on ten faces, ionisation energies were on average 0.4 eV off in HSE06 and 0.8 in r²SCAN, and up to 1.1 and 1.7 too low (MgO), and seven faces' affinities 0.3 and 0.4 eV off on average, and up to 0.9 and 1.2; the surface energy is untested."}, "notes": ["Layers, chains or molecules can stay where the learned potential left them, with forces under the limit, so the outer atoms' moves are unsure.", "The cut isn't flat, but goes round some atoms.", "The cut breaks no bond between nearest neighbours.", "The slab is bare and stoichiometric. A learned potential (PET-OMat) chose its cut and starting positions, from which r²SCAN+rVV10 relaxed it, with its middle held. A reconstruction may have been missed.", "The remaining notes are on the crystal's structure and ground state.", "The gap of a halide in r²SCAN+rVV10 is typically 25 to 35% too narrow, by our tests."], "caution": "Some of these results are doubtful; see the notes after them.", "values": {"surface_energy_J_per_m2": 0.16, "ionisation_energy_eV": 10.91, "electron_affinity_eV": 3.78, "ionisation_energy_hse06_eV": 12.19, "electron_affinity_hse06_eV": 3.31, "gap_at_face_eV": 7.12, "tensile_surface_stress_averaged_over_directions_N_per_m": 0.1, "outer_atoms_move_out_from_slab_middle_A": {"F": 0.05}}, "structure": {"cell": {"a": 12.189, "b": 6.234, "c": 8.811, "beta": 131.39}, "sites": [["Zn", "4e", 0, -0.0259, 0.25], ["B", "8f", 0.0929, 0.258, 0.537], ["F", "8f", 0.0534, 0.2255, 0.1468], ["F", "8f", 0.096, 0.2344, 0.7019], ["F", "8f", 0.1675, 0.0789, 0.5389], ["F", "8f", 0.1484, 0.4477, 0.5459]], "relaxed_in": "r²SCAN+rVV10", "starting_structure": "a calculated one from the Alexandria database", "slab": {"atoms": 132, "thickness_A": 18.7, "surface_cell": {"a": 8.81, "b": 9.18, "gamma": 85.3}}}, "ground_state": {"method": "r²SCAN+rVV10", "program": "dft", "energy_above_hull_meV_per_atom": 40, "magnetic_order": "none"}, "notes_on_the_results": {"notes": ["The gap is wider than any in our tests, so the band edges may be off by more than in those.", "The remaining notes are on the crystal's structure and ground state.", "The crystal lies 40 meV per atom above another structure of this formula, one from our own calculations in space group P-3."]}, "run_times": {"this_property": ["The learned potential PET-OMat, first guess at the structure, which DFT may not use (22 atoms): 12 s on 4 vCPUs (Intel Xeon).", "The learned potential PET-OMat, screening and relaxations of candidate slabs, 4 runs: from 3.4 min (at most 128 atoms, 1 face) to 10 min (at most 128 atoms, 13 faces) on 16 vCPUs (AMD EPYC), summing to 23 min.", "r²SCAN+rVV10 relaxation in a fixed cell, 6 runs (cell with vacuum): from 21 s (44 atoms, 9 k-points, 6 steps) to 55 s (132 atoms, 4 k-points, 6 steps) on 16 vCPUs (AMD EPYC), summing to 3.4 min.", "r²SCAN+rVV10 single point, 11 runs: from 7 s (22 atoms, 72 k-points) to 44 s (132 atoms, 9 k-points, cell with vacuum) on 16 vCPUs, summing to 3.7 min.", "r²SCAN+rVV10 single point (22 atoms, 45 k-points): 8 s on 4 vCPUs (AMD EPYC).", "r²SCAN+rVV10 single point with band energies, 3 runs (cell with vacuum): from 31 s (66 atoms, 9 k-points, bands at 20 k-points) to 78 s (132 atoms, 9 k-points, bands at 17 k-points) on 16 vCPUs (AMD EPYC), summing to 3.0 min.", "r²SCAN+rVV10 single point with band energies, 2 runs (22 atoms, bands at 1 k-point): 5 s (3×3×3 k-mesh) and 5 s (36 k-points) on 4 vCPUs (AMD EPYC).", "HSE06 single point with band energies (22 atoms, 3×3×3 k-mesh, bands at 1 k-point): 16 s on 16 vCPUs (Intel Xeon).", "HSE06 single point, 3 runs (4 k-points, cell with vacuum): from 31 s (44 atoms) to 1.9 min (88 atoms) on 16 vCPUs (AMD EPYC), summing to 3.0 min.", "Together these used 9.8 vCPU-hours.", "These runs were for 3 cuts of its faces together."]}}